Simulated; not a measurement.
{"material": "amorphous SiO₂/largely crystalline HfO₂ with an oxide layer of W, at 3.6×10¹⁴ cations/cm²", "family": "thinner and thicker dipole layers between amorphous silica and largely crystalline hafnia", "design": {"dopant": "W", "codopant": null, "share": 50, "cations": 4}, "added_cations_1e14_per_cm2": {"W": 3.63}, "method": "Learned potentials made this structure. NEP89 quenched the two films, and PET-MAD relaxed them, and then, with every mass set to 25 u, melted the middle of the stack at 5000 K, held it at 3200 K for 4.5 ps, cooled it to 1400 K in 9 ps and then to 100 K, and relaxed it. r²SCAN at 500 eV (PAW, Γ point, dipole correction) then relaxed it for up to 12 steps, towards 0.12 eV/Å. Atoms tagged 0 stayed where the potentials put them, and those tagged 2 moved as one body. The undoped stacks' and crystalline oxides' values were calculated beforehand in the DFT code, with the same PAW files. A threshold shift is the vacuum step of a blank, which is the same stack with a layer of HfO₂, less this stack's. The blank's layer has as many cations as this one. What HSE06 adds to the blank is taken from a blank with eight. No cell was tested for whether bonds still join the silica to the hafnia.", "check_against_measurements": "At this dose the method failed its check. With La, Al and Y, mean shifts from the blank were 0.165 V off, where predicting no shift gives 0.166, though the three came out in the measured order. From the stack with no layer, which wasn't the check's zero, they were 0.05 V off. The measured values were interpolated or scaled from other doses, and the other elements and quantities are unchecked at this one. No measured shift was compared for W.", "limits": "There is no silicon channel, gate metal or fixed charge, and the layer was put at the interface by hand. The potentials have no explicit long-range electrostatics. PET-MAD's energies favour large dipoles more than r²SCAN's do, so it probably exaggerates differences between layers. The slab's free faces can set its gap. The melt's height is fixed by an assumed volume for each oxide, which the added thickness mostly repeats.", "note": "This is one small glass. Its step scatters from glass to glass by 0.6 to 1.2 V, depending on the layer, so only the mean of many is a prediction. A state's shares are as the DFT code divides it among the atoms, and another division would give other shares.", "zero_of_the_shifts": "The blank only adds HfO₂ to HfO₂, which should shift nothing, yet its vacuum step lies 0.21 ± 0.05 V from that of the stack with no layer, for an unknown cause. So the zero of these shifts is unsure by about that much, and those from the blank were mostly more negative than the measured ones. This layer's mean shift is negative from the blank and positive from the stack with no layer, so the calculation doesn't show which way it moves a threshold.", "threshold_shift_of_all_cells_V": {"mean": -0.189, "standard_error": 0.075, "cells": 126, "mean_from_the_stack_with_no_layer": 0.023}, "r2SCAN": {"vacuum_step_hafnia_less_silica_eV": -1.543, "slab_gap_eV": 2.414, "highest_filled_state_shares": {"O": 0.94, "Si": 0.0, "Hf": 0.05, "W": 0.0}, "lowest_empty_state_shares": {"O": 0.37, "Si": 0.01, "Hf": 0.04, "W": 0.58}, "threshold_shift_V": 0.88, "largest_force_left_eV_per_angstrom": 0.074, "dopants": {"W": {"effective_coordination_number": 4.37, "oxygen_bond_angstrom": 1.83, "share_of_its_oxygens_on_Si": 0.28, "share_of_its_oxygens_on_Hf": 0.5}}, "Si_O_Si_bridges": 43, "oxygens_on_one_Si": 10, "O_O_bonds": 0}, "structure_from_the_learned_potentials": {"cell_angstrom": [10.5, 10.5, 28.0], "elements": "O O O O O O O O O Si O O Si Si O Si Si Si O O O O O O O Si O O O O O Si O O O O O O O O O O Si Si Si O Si O O O Si O O O Si Si O O Si Si Si O Si O Si Si O O Si O Si Si O Hf O O Hf Hf Hf O O Hf Hf O O O O Hf O O O O Hf Hf Hf Hf Hf O O O O Hf Hf O O O Hf O Hf O O O Hf Hf O O Hf O O Hf O Hf O O O Hf Hf O O O O O O Hf O O O O O O O O O O O W O W O O W O O O O O W O O O", "tags": "0110111011010100010100100010011100100001110011011111110100010000010011112111221212211112112211111122211222221222112122222212122111112212221211111111111111111111", "positions_angstrom": [[2.528, 2.356, 7.566], [3.949, 9.138, 8.932], [9.124, 9.44, 13.517], [9.384, 2.866, 5.293], [1.329, 2.205, 9.909], [9.624, 10.014, 10.73], [2.372, 8.844, 16.077], [5.701, 1.542, 7.951], [3.713, 2.966, 9.681], [2.483, 8.572, 9.286], [9.777, 0.232, 5.563], [2.653, 7.764, 10.722], [1.121, 2.605, 8.34], [9.319, 0.19, 14.518], [4.651, 5.591, 5.023], [5.046, 5.304, 8.177], [5.757, 1.38, 6.338], [10.289, 9.397, 9.399], [10.267, 6.33, 7.378], [4.815, 10.175, 11.891], [6.161, 8.542, 7.681], [0.676, 4.146, 8.183], [5.809, 1.716, 13.278], [8.3, 8.687, 6.011], [2.06, 7.514, 8.164], [2.782, 2.344, 5.947], [2.017, 3.946, 11.736], [6.246, 7.569, 5.238], [6.214, 5.723, 7.146], [7.374, 9.891, 11.826], [10.352, 7.786, 9.633], [9.743, 6.68, 10.636], [2.756, 3.814, 5.259], [6.211, 10.37, 5.864], [5.766, 1.82, 10.608], [10.495, 1.789, 7.498], [9.468, 9.701, 8.017], [2.093, 6.323, 5.854], [4.251, 1.66, 5.725], [3.41, 1.79, 11.911], [1.384, 9.769, 9.316], [5.999, 8.34, 10.381], [6.706, 8.83, 6.184], [8.045, 3.649, 5.879], [4.973, 1.284, 11.951], [6.936, 3.095, 15.27], [3.29, 5.213, 5.842], [5.927, 8.09, 13.064], [9.083, 10.342, 16.109], [4.761, 6.628, 9.035], [2.603, 2.72, 10.835], [5.757, 4.042, 8.926], [7.165, 8.068, 15.556], [8.744, 7.585, 11.578], [1.117, 7.121, 6.893], [6.861, 1.607, 14.518], [1.428, 1.684, 5.298], [7.371, 4.934, 5.051], [9.78, 4.975, 8.145], [8.833, 9.212, 11.922], [6.162, 5.963, 5.54], [6.855, 2.518, 5.903], [9.676, 9.382, 6.446], [8.59, 4.231, 7.319], [10.389, 1.69, 5.867], [5.267, 8.174, 8.972], [3.717, 4.89, 7.372], [0.492, 8.458, 6.201], [6.223, 7.245, 14.417], [9.268, 5.461, 9.648], [5.236, 2.531, 9.24], [5.993, 9.08, 11.813], [3.474, 9.104, 22.977], [2.87, 7.04, 15.397], [1.355, 8.494, 18.409], [1.431, 0.58, 17.057], [1.725, 2.704, 22.547], [1.726, 7.952, 22.544], [10.442, 4.483, 17.554], [6.977, 6.663, 22.913], [3.25, 0.208, 19.294], [3.474, 5.288, 21.446], [5.225, 7.952, 22.545], [10.378, 0.484, 19.256], [10.464, 5.768, 19.2], [10.038, 5.22, 14.325], [5.221, 2.411, 16.964], [10.478, 0.039, 21.446], [10.441, 7.891, 15.44], [3.042, 8.259, 13.573], [10.473, 3.854, 22.97], [5.224, 9.419, 21.157], [1.645, 1.734, 18.819], [4.968, 1.468, 18.755], [5.164, 6.531, 18.804], [0.282, 9.213, 16.851], [8.92, 6.641, 15.215], [1.44, 5.795, 16.994], [10.476, 6.665, 22.913], [3.476, 1.414, 22.919], [1.726, 4.168, 21.155], [7.168, 9.59, 17.066], [3.375, 9.18, 17.881], [8.727, 9.423, 21.153], [1.727, 1.441, 20.965], [8.728, 6.694, 20.959], [8.725, 2.702, 22.54], [10.476, 9.106, 22.971], [8.811, 1.766, 18.937], [6.972, 3.852, 22.966], [5.222, 1.44, 20.959], [6.976, 1.413, 22.91], [8.46, 6.902, 18.815], [2.026, 6.633, 18.81], [5.225, 6.691, 20.961], [6.994, 5.607, 19.4], [5.223, 2.702, 22.54], [8.724, 4.171, 21.152], [8.731, 1.443, 20.957], [10.474, 5.288, 21.445], [1.728, 6.69, 20.961], [6.975, 0.036, 21.444], [0.074, 3.069, 19.043], [3.475, 3.855, 22.972], [0.435, 0.542, 14.572], [6.974, 5.288, 21.444], [3.475, 0.037, 21.45], [1.929, 6.045, 13.662], [3.72, 7.064, 17.286], [3.524, 5.372, 19.362], [3.725, 7.986, 19.425], [6.6, 0.422, 15.571], [1.728, 9.416, 21.153], [8.726, 7.955, 22.541], [7.449, 0.276, 18.787], [3.475, 6.663, 22.916], [10.475, 1.413, 22.916], [5.223, 4.169, 21.15], [0.662, 8.661, 12.445], [6.976, 9.104, 22.97], [5.918, 5.065, 17.2], [6.747, 2.752, 18.876], [9.08, 8.543, 17.849], [8.646, 3.159, 17.335], [8.874, 5.817, 17.062], [1.553, 1.804, 15.433], [3.397, 2.633, 18.813], [0.556, 4.451, 12.935], [0.412, 6.113, 11.668], [8.418, 1.423, 14.002], [1.933, 7.532, 12.418], [5.141, 10.153, 17.641], [3.19, 1.516, 15.132], [9.799, 3.689, 12.107], [1.153, 3.1, 14.144], [7.331, 6.107, 14.112], [6.653, 3.475, 17.078], [6.665, 7.897, 18.32], [1.284, 3.048, 16.796], [4.781, 6.775, 14.959]]}, "structure_after_r2SCAN": {"cell_angstrom": [10.5, 10.5, 28.0], "elements": "O O O O O O O O O Si O O Si Si O Si Si Si O O O O O O O Si O O O O O Si O O O O O O O O O O Si Si Si O Si O O O Si O O O Si Si O O Si Si Si O Si O Si Si O O Si O Si Si O Hf O O Hf Hf Hf O O Hf Hf O O O O Hf O O O O Hf Hf Hf Hf Hf O O O O Hf Hf O O O Hf O Hf O O O Hf Hf O O Hf O O Hf O Hf O O O Hf Hf O O O O O O Hf O O O O O O O O O O O W O W O O W O O O O O W O O O", "tags": "0110111011010100010100100010011100100001110011011111110100010000010011112111221212211112112211111122211222221222112122222212122111112212221211111111111111111111", "positions_angstrom": [[2.528, 2.356, 7.566], [3.94, 9.157, 8.896], [9.072, 9.379, 13.432], [9.384, 2.866, 5.293], [1.332, 2.181, 9.894], [9.566, 10.013, 10.7], [2.31, 8.617, 15.832], [5.701, 1.542, 7.951], [3.721, 2.983, 9.636], [2.477, 8.592, 9.256], [9.777, 0.232, 5.563], [2.648, 7.729, 10.648], [1.121, 2.605, 8.34], [9.337, 0.152, 14.379], [4.651, 5.591, 5.023], [5.046, 5.304, 8.177], [5.757, 1.38, 6.338], [10.277, 9.396, 9.394], [10.267, 6.33, 7.378], [4.727, 10.143, 11.809], [6.161, 8.542, 7.681], [0.676, 4.146, 8.183], [5.81, 1.659, 13.164], [8.3, 8.687, 6.011], [2.06, 7.514, 8.164], [2.782, 2.344, 5.947], [2.062, 4.005, 11.619], [6.246, 7.569, 5.238], [6.214, 5.723, 7.146], [7.292, 9.907, 11.802], [10.339, 7.787, 9.618], [9.686, 6.68, 10.59], [2.756, 3.814, 5.259], [6.211, 10.37, 5.864], [5.742, 1.786, 10.558], [10.495, 1.789, 7.498], [9.468, 9.701, 8.017], [2.093, 6.323, 5.854], [4.251, 1.66, 5.725], [3.385, 1.791, 11.86], [1.369, 9.777, 9.318], [6.005, 8.345, 10.324], [6.706, 8.83, 6.184], [8.045, 3.649, 5.879], [4.929, 1.248, 11.875], [6.973, 3.048, 15.038], [3.29, 5.213, 5.842], [5.843, 8.044, 12.961], [9.146, 10.336, 15.984], [4.739, 6.63, 9.021], [2.612, 2.729, 10.777], [5.768, 4.05, 8.926], [7.077, 7.891, 15.379], [8.666, 7.585, 11.5], [1.117, 7.121, 6.893], [6.922, 1.547, 14.327], [1.428, 1.684, 5.298], [7.371, 4.934, 5.051], [9.78, 4.975, 8.145], [8.74, 9.205, 11.851], [6.162, 5.963, 5.54], [6.855, 2.518, 5.903], [9.676, 9.382, 6.446], [8.59, 4.231, 7.319], [10.389, 1.69, 5.867], [5.244, 8.173, 8.941], [3.717, 4.89, 7.372], [0.492, 8.458, 6.201], [6.174, 7.073, 14.207], [9.22, 5.462, 9.616], [5.242, 2.537, 9.214], [5.923, 9.07, 11.753], [3.499, 8.911, 22.651], [2.872, 6.806, 15.191], [1.341, 8.31, 18.155], [1.58, 0.388, 16.783], [1.75, 2.511, 22.22], [1.751, 7.76, 22.218], [10.454, 4.304, 17.248], [7.002, 6.47, 22.587], [3.287, 0.039, 18.99], [3.5, 5.096, 21.12], [5.251, 7.759, 22.219], [10.403, 0.283, 18.892], [10.496, 5.574, 18.884], [10.014, 5.023, 14.223], [5.248, 2.3, 16.698], [10.504, -0.154, 21.12], [10.337, 7.787, 15.204], [3.062, 8.089, 13.43], [10.498, 3.661, 22.644], [5.249, 9.226, 20.831], [1.699, 1.582, 18.527], [5.021, 1.275, 18.448], [5.185, 6.373, 18.506], [0.291, 9.07, 16.622], [8.879, 6.497, 14.983], [1.482, 5.619, 16.677], [10.501, 6.472, 22.587], [3.502, 1.221, 22.593], [1.751, 3.975, 20.829], [7.17, 9.431, 16.839], [3.364, 9.018, 17.592], [8.753, 9.23, 20.827], [1.753, 1.248, 20.639], [8.754, 6.501, 20.632], [8.75, 2.509, 22.213], [10.501, 8.913, 22.644], [8.849, 1.569, 18.607], [6.998, 3.659, 22.64], [5.247, 1.247, 20.633], [7.002, 1.22, 22.584], [8.465, 6.732, 18.531], [2.046, 6.46, 18.519], [5.25, 6.498, 20.635], [7.022, 5.41, 19.079], [5.249, 2.51, 22.214], [8.75, 3.978, 20.825], [8.756, 1.25, 20.631], [10.5, 5.095, 21.118], [1.753, 6.497, 20.635], [7.001, -0.157, 21.118], [0.082, 2.881, 18.745], [3.501, 3.662, 22.646], [0.469, 0.426, 14.344], [7.0, 5.095, 21.118], [3.501, -0.156, 21.124], [1.862, 5.928, 13.535], [3.768, 6.932, 17.021], [3.546, 5.202, 19.042], [3.705, 7.825, 19.145], [6.704, 0.348, 15.372], [1.753, 9.224, 20.827], [8.752, 7.762, 22.215], [7.378, 0.111, 18.589], [3.5, 6.47, 22.59], [10.501, 1.22, 22.59], [5.248, 3.976, 20.824], [0.681, 8.653, 12.365], [7.001, 8.911, 22.644], [5.9, 4.962, 16.905], [6.786, 2.6, 18.592], [9.05, 8.392, 17.576], [8.673, 2.998, 17.047], [8.859, 5.637, 16.805], [1.647, 1.626, 15.188], [3.448, 2.454, 18.544], [0.565, 4.34, 12.815], [0.337, 6.091, 11.622], [8.485, 1.398, 13.818], [1.878, 7.45, 12.302], [5.146, 9.968, 17.319], [3.276, 1.352, 14.836], [9.852, 3.58, 11.915], [1.204, 2.955, 13.927], [7.326, 6.013, 13.817], [6.67, 3.377, 16.84], [6.676, 7.748, 18.105], [1.349, 2.863, 16.546], [4.766, 6.471, 14.686]]}, "run_times": ["melt and quench of 2 cells with the learned potential PET-MAD, 64 runs (160 atoms): 2,167 to 4,503 s each on 4 vCPUs (AMD EPYC, Intel Xeon).", "r²SCAN relaxation, 128 runs (160 atoms): 120 to 863 s each on 16 vCPUs (AMD EPYC, Intel Xeon).", "HSE06 single point, 4 runs (160 atoms): 440 to 1,287 s each on 16 vCPUs (AMD EPYC, Intel Xeon)."]}